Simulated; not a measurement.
{"subject": "A step of wet etching: the Ge–Si bond of GeH₂(SiH₃)–SiH₃, attacked in water by water, with 6 further water molecules", "context": "The cluster is a free molecule that stands for one site of SiGe, with no lattice to hold it. The etchant is met in rinses and every aqueous bath. Clusters and etchants are crossed systematically, so this needn't be a workable etch, and one step's rate isn't a film's etch rate.", "cluster_smiles": "[SiH3][GeH2:1][SiH3:2]", "etchant_smiles": "[OH2:3]", "numbered_atoms": "1 is the centre, 2 leaves it, and 3 or an atom like it attacks. Protons on N, O, S and halogens are free to move, so the names are of the starting forms.", "total_charge": 0, "method": {"search": "A learned potential (OrbMol-v2), with a correction for the solvent that we fitted to DFT, searched at random for the complexes, intermediates and saddles, with protons passing directly or by way of the other molecules. It kept only paths on which the named etchant breaks the named bond, though a water may bind the centre too, and which leave the cluster's other bonds whole. So an attack by another of the molecules, on another bond or on a capping group may be faster. Most of that search ran on a quicker network that we taught to copy the potential, which then refined the lowest. All structures are closed shells, so no path by way of radicals, or of the solid's own electrons and holes, was searched.", "structures_and_vibrations": "B3LYP-D4 in PySCF, in a C-PCM continuum of water with SMD's radii (but at least 2 Å for metals), then converged the lowest candidates, followed each saddle downhill to both its ends by relaxations in short steps, and gave the vibrations, by differences of its forces. Its basis is def2-SVP on H to F, and def2-TZVP on heavier atoms without the main groups' f functions, with diffuse functions on N, chalcogens and halogens. Every structure, vibration and energy here is from DFT or beyond. ", "energies": "Final energies are single points by PySCF, in the def2-TZVPD basis with density fitting, in SMD's continuum of water at 25 °C, with SMD18's radii for Br and I and at least 2 Å for each metal. Elements past Kr have def2's scalar-relativistic core potentials, and there is no other relativity, no spin–orbit coupling and no counterpoise correction. The second continuum is C-PCM, with 1.2 times the van der Waals radii (1.32 Å for H, and at least 2.4 Å for metals) and no surface tensions. The values in a vacuum are on the same structures. There most ions with two or more negative charges don't bind their last electrons, which only the basis holds in. CCSD(T) is a composite estimate of its basis limit in a vacuum, with ωB97M-V's solvation energy added: Hartree–Fock in quadruple zeta, MP2's correlation extrapolated from triple and quadruple zeta (both by PySCF), and Psi4's DLPNO-CCSD(T) less its local MP2 in triple zeta, with its normal cut-offs, but for a tight one on pairs and looser ones on triples. The bases are jun-cc-pV(n+d)Z for H, B to F and Al to Cl, cc-pwCVnZ for the d block, and aug-cc-pwCVnZ less its highest diffuse shell for the heavier p block, with core potentials from Cu on. The d block's outer cores and the heavier p block's d shells are correlated, and other cores are frozen. On 14 small reactions of ours, the local approximation was 0.014 eV (0.6% of their mean size) from canonical CCSD(T) on average, and at most 0.04 eV (3%), and bound every complex a little too weakly.", "charges_and_bond_orders": "Charges, Wiberg's bond orders (both in intrinsic atomic orbitals) and frontier levels are ωB97M-V's in SMD. Atoms are numbered by their lines in that point's own structure, and angles are in degrees.", "free_energies": "A free energy adds to each method's energy the zero-point and thermal terms of a rigid rotor and harmonic oscillator, with Grimme's free-rotor entropy for soft modes, at 1 mol/L. Each state is the lowest arrangement that was found for it, with no symmetry number or entropy of conformers, so values are for one bond. Changes of conformer and of hydrogen bonds, the moves of protons away from an intermediate's centre or within the reactants' and products' complexes, and a metal's uptake of water are all taken to be fast.", "barriers_and_rates": "The barrier is the largest rise in free energy along the path, from the separate reactants, their complex, or any intermediate that is reached before that rise's top. B3LYP-D4, with estimated thermal terms, judges which minima off the path are so reached. But where such a minimum seemed deep enough to raise the barrier, and its way in lay within about 30 kJ/mol of that top, ωB97M-V at 25 °C settles it for all methods. Every method's barrier is along the path that is lowest by ωB97M-V, which needn't be its own lowest. Rates are Eyring's, with no tunnelling or recrossing. The continuum is that of pure water at 25 °C at every temperature, which is a rough stand-in for a hot or concentrated bath, and its own entropy is counted in the energy. Bringing molecules together costs a gas's entropy here, so a barrier from the separate reactants probably grows too fast with temperature, by roughly 15 kJ/mol in 100 K, and these rates give no reliable activation energy."}, "known_errors": "These calculations missed their check against measurements, in every method. On 31 measured rates of molecules in water, ωB97M-V's barriers are 13 kJ/mol (17%) off on average, which is over a hundredfold in rate. It orders 49 of 53 clearly different pairs of molecules' rates rightly, but its differences are about as far off as the measured ones are large. Against 19 etch rates of Si, Ge and their compounds, each taken as one site's barrier, it's 27 kJ/mol (30%) off, and orders only 16 of 21 clear pairs rightly, so it doesn't predict selectivities. Its 22 activation energies are 30 kJ/mol (51%) too low on average. No molecule tested an oxidation, fluoride's attack on Si, or any bond of Si or Ge but Si–O, and nothing tested HfO₂, ZrO₂, a low-k film or any III–V compound but AlN. For bonds of Ge, ωB97M-V rightly makes SiGe slower than Si in TMAH, but with a barrier 40 kJ/mol (46%) too high. That of Ge in H₂O₂ is 57 (83%) too high, which wrongly makes it slower than Si there, though it really etches far faster. In our own tests, three new searches in place of the one, with an earlier and less thorough way of following them up, moved 102 barriers by 4 kJ/mol (6%) on average, 13 of them by over 10, and by at most 26. Converging and vibrating the structures again in a triple-zeta basis on every atom moved 21 smaller cases' barriers by 1.2 kJ/mol (1.4%) on average, and by at most 4. The forces leave out the grid's response. Adding it, on a finer grid, moved 34 structures' free energies by 0.3 kJ/mol on average (0.4% of a typical barrier), and by at most 3.", "separate_reactants": {"about": "The zero of every level is the cluster alone at 1 mol/L, and the etchant together with its waters at 7.9 mol/L, which is pure water's 55.3 shared among such clusters, each in the continuum.", "cluster": {"centre": "Ge2", "centre's_charge": 0.05, "centre's_neighbours": [{"atoms": "Ge2–Si3", "group": "SiH₃, which leaves", "length_ang": 2.391, "bond_order": 1.0, "charge": 0.44}, {"atoms": "Ge2–Si1", "group": "SiH₃", "length_ang": 2.391, "bond_order": 1.0, "charge": 0.44, "angle_from_the_leaving_atom": 111}, {"atoms": "Ge2–H7", "group": "H", "length_ang": 1.545, "bond_order": 0.97, "charge": -0.07, "angle_from_the_leaving_atom": 109}, {"atoms": "Ge2–H8", "group": "H", "length_ang": 1.545, "bond_order": 0.97, "charge": -0.07, "angle_from_the_leaving_atom": 109}], "highest_filled_eV": -9.633, "lowest_empty_eV": 1.108}, "etchant_with_its_waters": {"molecules": "7 H₂O", "highest_filled_eV": -11.264}}, "mechanism": "direct: no adduct of the new group was found to lie on the path", "lowest_path_found": [{"point": "the reactants' complex", "molecules": "GeSi₂H₈ + 7 H₂O", "free_energy_at_25_C_kJ_per_mol": {"ωB97M-V": 19.1, "PBE0-D3(BJ)": 17.4, "r²SCAN-D4": 20.7, "LC-ωPBE-D3(BJ)": 15.1, "ωB97M-V in C-PCM": 30.1}, "energy_without_thermal_terms_by_ωB97M-V_kJ_per_mol": -24.0, "centre": "Ge2", "centre's_charge": 0.04, "centre's_neighbours": [{"atoms": "Ge2–Si3", "group": "SiH₃, which leaves", "length_ang": 2.389, "bond_order": 1.0, "charge": 0.44}, {"atoms": "Ge2–Si1", "group": "SiH₃", "length_ang": 2.39, "bond_order": 1.0, "charge": 0.44, "angle_from_the_leaving_atom": 111}, {"atoms": "Ge2–H14", "group": "H", "length_ang": 1.546, "bond_order": 0.97, "charge": -0.07, "angle_from_the_leaving_atom": 110}, {"atoms": "Ge2–H15", "group": "H", "length_ang": 1.536, "bond_order": 0.97, "charge": -0.07, "angle_from_the_leaving_atom": 109}]}, {"point": "held point 1", "what": "No lower saddle was found for this part, in which Ge2–O10 forms, Ge2–Si3 breaks, H19 moves from O8 to O4 and H27 moves from O10 to O8. In its place this is the structure relaxed with Ge2–Si3 held apart, from which DFT falls to the bonded side when it's let go.", "force_left_on_that_bond_eV_per_ang": 0.12, "free_energy_at_25_C_kJ_per_mol": {"ωB97M-V": 191.1, "PBE0-D3(BJ)": 186.6, "r²SCAN-D4": 186.1, "LC-ωPBE-D3(BJ)": 198.9, "ωB97M-V in C-PCM": 204.5}, "energy_without_thermal_terms_by_ωB97M-V_kJ_per_mol": 144.8, "centre": "Ge2", "centre's_charge": 0.62, "centre's_neighbours": [{"atoms": "Ge2–Si3", "group": "SiH₃, which leaves", "length_ang": 3.906, "bond_order": 0.04, "charge": -0.29}, {"atoms": "Ge2–Si1", "group": "SiH₃", "length_ang": 2.393, "bond_order": 0.98, "charge": 0.41, "angle_from_the_leaving_atom": 67}, {"atoms": "Ge2–O10", "group": "OH", "length_ang": 1.871, "bond_order": 0.67, "charge": -0.81, "hydrogen_bonds_accepted": 2, "angle_from_the_leaving_atom": 166}, {"atoms": "Ge2–H14", "group": "H", "length_ang": 1.534, "bond_order": 0.94, "charge": -0.09, "angle_from_the_leaving_atom": 73}, {"atoms": "Ge2–H15", "group": "H", "length_ang": 1.541, "bond_order": 0.95, "charge": -0.08, "angle_from_the_leaving_atom": 89}]}, {"point": "intermediate 1", "what": "an intermediate with the bond broken and a new group on the centre", "molecules": "GeSiH₆O + SiH₃⁻ + H₃O⁺ + 5 H₂O", "free_energy_at_25_C_kJ_per_mol": {"ωB97M-V": 188.1, "PBE0-D3(BJ)": 177.1, "r²SCAN-D4": 175.0, "LC-ωPBE-D3(BJ)": 199.1, "ωB97M-V in C-PCM": 199.0}, "energy_without_thermal_terms_by_ωB97M-V_kJ_per_mol": 137.2, "centre": "Ge2", "centre's_charge": 0.63, "centre's_neighbours": [{"atoms": "Ge2–Si3", "group": "SiH₃, which leaves", "length_ang": 4.496, "bond_order": 0, "charge": -0.25}, {"atoms": "Ge2–Si1", "group": "SiH₃", "length_ang": 2.388, "bond_order": 0.99, "charge": 0.43, "angle_from_the_leaving_atom": 141}, {"atoms": "Ge2–O4", "group": "OH", "length_ang": 1.84, "bond_order": 0.71, "charge": -0.81, "hydrogen_bonds_accepted": 2, "angle_from_the_leaving_atom": 39}, {"atoms": "Ge2–H14", "group": "H", "length_ang": 1.542, "bond_order": 0.94, "charge": -0.1, "angle_from_the_leaving_atom": 86}, {"atoms": "Ge2–H15", "group": "H", "length_ang": 1.542, "bond_order": 0.94, "charge": -0.1, "angle_from_the_leaving_atom": 85}]}, {"point": "saddle 1", "what": "Between the two ends of its descents, H19 moves from O9 to O4 and H20 moves from O4 to Si3.", "unstable_mode_per_cm": "694i", "that_mode_mostly_changes": ["O4–H19", "O9–H19"], "free_energy_at_25_C_kJ_per_mol": {"ωB97M-V": 178.4, "PBE0-D3(BJ)": 167.7, "r²SCAN-D4": 163.7, "LC-ωPBE-D3(BJ)": 185.0, "ωB97M-V in C-PCM": 188.1}, "energy_without_thermal_terms_by_ωB97M-V_kJ_per_mol": 144.9, "note": "By ωB97M-V, with the thermal terms, it lies under a neighbouring minimum, and so is no barrier from that side.", "centre": "Ge2", "centre's_charge": 0.63, "centre's_neighbours": [{"atoms": "Ge2–Si3", "group": "SiH₃, which leaves", "length_ang": 4.246, "bond_order": 0, "charge": -0.17}, {"atoms": "Ge2–Si1", "group": "SiH₃", "length_ang": 2.393, "bond_order": 0.98, "charge": 0.43, "angle_from_the_leaving_atom": 65}, {"atoms": "Ge2–O4", "group": "OH", "length_ang": 1.863, "bond_order": 0.66, "charge": -0.75, "hydrogen_bonds_accepted": 2, "angle_from_the_leaving_atom": 43}, {"atoms": "Ge2–H14", "group": "H", "length_ang": 1.538, "bond_order": 0.95, "charge": -0.09, "angle_from_the_leaving_atom": 126}, {"atoms": "Ge2–H15", "group": "H", "length_ang": 1.539, "bond_order": 0.95, "charge": -0.09, "angle_from_the_leaving_atom": 117}], "other_changing_bonds": [{"atoms": "Si3–H20", "length_ang": 2.074, "bond_order": 0.31}, {"atoms": "O4–H19", "length_ang": 1.222, "bond_order": 0.41}, {"atoms": "O4–H20", "length_ang": 1.074, "bond_order": 0.58}, {"atoms": "O9–H19", "length_ang": 1.197, "bond_order": 0.43}], "other_imaginary_modes_counted_as_real_per_cm": ["10i"]}, {"point": "the products' complex", "molecules": "GeSiH₆O + SiH₄ + 6 H₂O", "free_energy_at_25_C_kJ_per_mol": {"ωB97M-V": 27.9, "PBE0-D3(BJ)": 41.2, "r²SCAN-D4": 32.7, "LC-ωPBE-D3(BJ)": 33.5, "ωB97M-V in C-PCM": 34.0}, "energy_without_thermal_terms_by_ωB97M-V_kJ_per_mol": -10.6, "centre": "Ge2", "centre's_charge": 0.65, "centre's_neighbours": [{"atoms": "Ge2–Si3", "group": "SiH₄, which leaves", "length_ang": 4.334, "bond_order": 0, "charge": 0.57}, {"atoms": "Ge2–Si1", "group": "SiH₃", "length_ang": 2.395, "bond_order": 0.97, "charge": 0.41}, {"atoms": "Ge2–O4", "group": "OH", "length_ang": 1.838, "bond_order": 0.71, "charge": -0.82, "hydrogen_bonds_accepted": 2}, {"atoms": "Ge2–H14", "group": "H", "length_ang": 1.537, "bond_order": 0.95, "charge": -0.09}, {"atoms": "Ge2–H15", "group": "H", "length_ang": 1.543, "bond_order": 0.94, "charge": -0.09}]}], "barrier": {"at_25_C_kJ_per_mol": {"ωB97M-V": 191.1, "PBE0-D3(BJ)": 186.6, "r²SCAN-D4": 186.1, "LC-ωPBE-D3(BJ)": 199.1, "ωB97M-V in C-PCM": 204.5}, "range_over_the_methods_kJ_per_mol": 18.4, "that_range_as_percent_of_ωB97M-V's_barrier": 10, "by_ωB97M-V_it_runs": "from the separate reactants to held point 1", "its_parts_by_ωB97M-V_kJ_per_mol": {"energy_in_a_vacuum": 221.2, "the_continuum": -76.4, "zero_point_energy": -2.0, "thermal_enthalpy": -1.5, "minus_T_times_entropy": 49.8}, "the_same_rise_by_the_structures'_B3LYP-D4_kJ_per_mol": 194.9}, "rates": [{"celsius": 25, "barrier_by_ωB97M-V_kJ_per_mol": 191.1, "log10_of_the_rate_per_second_in_pure_water": {"ωB97M-V": -20.7, "PBE0-D3(BJ)": -19.9, "r²SCAN-D4": -19.8, "LC-ωPBE-D3(BJ)": -22.1, "ωB97M-V in C-PCM": -23.0}}, {"celsius": 80, "barrier_by_ωB97M-V_kJ_per_mol": 200.8, "log10_of_the_rate_per_second_in_pure_water": {"ωB97M-V": -16.8, "PBE0-D3(BJ)": -16.2, "r²SCAN-D4": -16.1, "LC-ωPBE-D3(BJ)": -18.0, "ωB97M-V in C-PCM": -18.8}}, {"celsius": 160, "barrier_by_ωB97M-V_kJ_per_mol": 214.9, "log10_of_the_rate_per_second_in_pure_water": {"ωB97M-V": -13.0, "PBE0-D3(BJ)": -12.4, "r²SCAN-D4": -12.3, "LC-ωPBE-D3(BJ)": -14.0, "ωB97M-V in C-PCM": -14.6}}], "another_path": {"mechanism": "direct: no adduct of the new group was found to lie on the path", "points": ["the reactants' complex", {"point": "held point 2", "what": "No lower saddle was found for this part, in which Ge2–O9 forms and Ge2–Si3 breaks. In its place this is the structure relaxed with Ge2–Si3 held apart, from which DFT falls to the bonded side when it's let go.", "force_left_on_that_bond_eV_per_ang": 0.08, "free_energy_at_25_C_kJ_per_mol": {"ωB97M-V": 192.2, "PBE0-D3(BJ)": 189.2, "r²SCAN-D4": 189.7, "LC-ωPBE-D3(BJ)": 201.6, "ωB97M-V in C-PCM": 204.2}, "energy_without_thermal_terms_by_ωB97M-V_kJ_per_mol": 148.7, "centre": "Ge2", "centre's_charge": 0.63, "centre's_neighbours": [{"atoms": "Ge2–Si3", "group": "SiH₃, which leaves", "length_ang": 4.307, "bond_order": 0, "charge": -0.29}, {"atoms": "Ge2–Si1", "group": "SiH₃", "length_ang": 2.395, "bond_order": 0.98, "charge": 0.44, "angle_from_the_leaving_atom": 63}, {"atoms": "Ge2–O9", "group": "OH₂", "length_ang": 1.916, "bond_order": 0.6, "charge": -0.69, "hydrogen_bonds_accepted": 0, "angle_from_the_leaving_atom": 152}, {"atoms": "Ge2–H14", "group": "H", "length_ang": 1.531, "bond_order": 0.95, "charge": -0.08, "angle_from_the_leaving_atom": 68}, {"atoms": "Ge2–H15", "group": "H", "length_ang": 1.535, "bond_order": 0.96, "charge": -0.07, "angle_from_the_leaving_atom": 107}]}, {"point": "intermediate 2", "what": "an intermediate with the bond broken and a new group on the centre", "molecules": "GeSiH₇O⁺ + SiH₃⁻ + 6 H₂O", "free_energy_at_25_C_kJ_per_mol": {"ωB97M-V": 189.8, "PBE0-D3(BJ)": 182.7, "r²SCAN-D4": 181.8, "LC-ωPBE-D3(BJ)": 199.8, "ωB97M-V in C-PCM": 206.2}, "energy_without_thermal_terms_by_ωB97M-V_kJ_per_mol": 144.6, "centre": "Ge2", "centre's_charge": 0.65, "centre's_neighbours": [{"atoms": "Ge2–Si3", "group": "SiH₃, which leaves", "length_ang": 5.121, "bond_order": 0, "charge": -0.29}, {"atoms": "Ge2–Si1", "group": "SiH₃", "length_ang": 2.396, "bond_order": 0.97, "charge": 0.44, "angle_from_the_leaving_atom": 51}, {"atoms": "Ge2–O4", "group": "OH₂", "length_ang": 1.896, "bond_order": 0.6, "charge": -0.69, "hydrogen_bonds_accepted": 1, "angle_from_the_leaving_atom": 67}, {"atoms": "Ge2–H14", "group": "H", "length_ang": 1.535, "bond_order": 0.96, "charge": -0.07, "angle_from_the_leaving_atom": 152}, {"atoms": "Ge2–H15", "group": "H", "length_ang": 1.534, "bond_order": 0.96, "charge": -0.07, "angle_from_the_leaving_atom": 95}]}, {"point": "saddle 2", "what": "Between the two ends of its descents, H20 moves from O4 to O8 and H28 moves from O8 to Si3.", "unstable_mode_per_cm": "498i", "that_mode_mostly_changes": ["O8–H20", "O4–H20"], "free_energy_at_25_C_kJ_per_mol": {"ωB97M-V": 183.4, "PBE0-D3(BJ)": 175.5, "r²SCAN-D4": 173.0, "LC-ωPBE-D3(BJ)": 191.3, "ωB97M-V in C-PCM": 197.6}, "energy_without_thermal_terms_by_ωB97M-V_kJ_per_mol": 143.1, "note": "By ωB97M-V, with the thermal terms, it lies under a neighbouring minimum, and so is no barrier from that side.", "centre": "Ge2", "centre's_charge": 0.64, "centre's_neighbours": [{"atoms": "Ge2–Si3", "group": "SiH₃, which leaves", "length_ang": 4.313, "bond_order": 0, "charge": -0.28}, {"atoms": "Ge2–Si1", "group": "SiH₃", "length_ang": 2.398, "bond_order": 0.98, "charge": 0.43, "angle_from_the_leaving_atom": 68}, {"atoms": "Ge2–O4", "group": "OH₂", "length_ang": 1.885, "bond_order": 0.63, "charge": -0.72, "hydrogen_bonds_accepted": 1, "angle_from_the_leaving_atom": 78}, {"atoms": "Ge2–H14", "group": "H", "length_ang": 1.537, "bond_order": 0.95, "charge": -0.07, "angle_from_the_leaving_atom": 176}, {"atoms": "Ge2–H15", "group": "H", "length_ang": 1.534, "bond_order": 0.96, "charge": -0.07, "angle_from_the_leaving_atom": 65}], "other_changing_bonds": [{"atoms": "O4–H20", "length_ang": 1.161, "bond_order": 0.47}, {"atoms": "O8–H20", "length_ang": 1.263, "bond_order": 0.37}]}, "the products' complex"], "barrier_at_25_C_kJ_per_mol": {"ωB97M-V": 192.2, "PBE0-D3(BJ)": 189.2, "r²SCAN-D4": 189.7, "LC-ωPBE-D3(BJ)": 201.6, "ωB97M-V in C-PCM": 206.2}}, "net_reaction": {"about": "That bond's reaction with the neutral reagent, between separate molecules in the continuum with no explicit water, each at 1 mol/L but for water, which is pure. Against eight measured equilibria, ωB97M-V's net reactions are 28 kJ/mol (109%) too favourable for the four in which HF replaces a borate's OH, and 6 (47%) off on average for the rest.", "smiles": "O + [SiH3][GeH2][SiH3] >> [OH][GeH2][SiH3] + [SiH4]", "free_energy_at_25_C_kJ_per_mol": {"ωB97M-V": -3.8, "PBE0-D3(BJ)": 12.1, "r²SCAN-D4": 2.0, "LC-ωPBE-D3(BJ)": 5.4, "CCSD(T)": 4.0, "ωB97M-V in C-PCM": -3.7}, "energy_without_thermal_terms_by_ωB97M-V_kJ_per_mol": 14.4}, "other_saddles_or_held_points": {"about": "These are the structures' own B3LYP-D4 energies, with no thermal terms, above the reactants' complex. None is on the paths above.", "list": [{"between": ["intermediate 2", "intermediate 1"], "is_a_saddle": true, "energy_kJ_per_mol": 162.4, "changing_bonds_ang": ["O–H 1.17", "O–H 1.25"]}]}, "starts_in_the_search": 8575, "doubts": ["Some of these results are doubtful; see the notes after them."], "series": ["Ge–SiH₃, with H or SiH₃ on the centre, in which what changes is the number of SiH₃ groups on the centre", "Ge(SiH₃)–SiH₃, with H or OH on the centre, in which what changes is the number of OH groups on the centre", "Ge(SiH₃)–SiH₃, with H or F on the centre, in which what changes is the number of F groups on the centre", "MH₂ with two M′H₃ groups, one of which leaves, in which what changes is the elements M and M′", "GeH₂(SiH₃)–SiH₃ with each etchant"], "structures_ang": {"the separate cluster": ["Si -1.481 -1.152 -0.720", "Ge -0.502 0.791 0.270", "Si 1.864 0.550 0.514", "H -1.223 -2.344 0.131", "H -2.951 -0.991 -0.875", "H -0.888 -1.396 -2.061", "H -0.806 2.025 -0.609", "H -1.141 1.042 1.655", "H 2.465 1.764 1.126", "H 2.170 -0.618 1.382", "H 2.494 0.328 -0.813"], "the reactants' complex": ["Si -1.374 -2.862 1.187", "Ge -0.439 -0.694 1.561", "Si 1.723 -0.850 2.567", "O 1.483 2.881 0.912", "O -1.153 2.181 -1.645", "O 1.878 -1.142 -1.612", "O 1.570 1.544 -1.492", "O -0.566 -2.062 -2.379", "O -1.255 3.059 1.021", "O -2.480 -0.185 -1.862", "H -0.403 -3.726 0.467", "H -2.623 -2.777 0.387", "H -1.693 -3.504 2.489", "H -1.381 0.123 2.474", "H -0.316 0.060 0.229", "H 2.287 0.498 2.844", "H 2.648 -1.559 1.642", "H 1.663 -1.607 3.844", "H 1.912 2.365 1.611", "H 1.595 2.350 0.087", "H -0.195 1.956 -1.672", "H -1.286 2.512 -0.726", "H 0.988 -1.502 -1.864", "H 2.087 -1.550 -0.758", "H 1.714 0.559 -1.517", "H 2.177 1.914 -2.151", "H -0.589 -2.213 -3.336", "H -1.268 -1.382 -2.208", "H -1.587 2.319 1.553", "H -0.270 2.990 1.087", "H -2.838 -0.381 -0.983", "H -2.009 0.685 -1.757"], "held point 1": ["Si -0.871 1.741 1.247", "Ge 1.105 0.422 1.530", "Si -1.682 -0.390 4.144", "O -0.771 -1.724 -1.099", "O -1.647 -2.151 1.279", "O 1.716 -0.455 -3.919", "O -1.456 0.489 -2.208", "O 1.744 -1.638 -1.428", "O 1.003 1.641 -2.271", "O 2.134 0.683 -0.010", "H -2.002 0.955 0.710", "H -1.245 2.374 2.535", "H -0.543 2.829 0.284", "H 0.941 -1.103 1.566", "H 2.003 0.899 2.688", "H -2.898 0.507 4.358", "H -1.979 -1.393 5.258", "H -0.683 0.461 4.922", "H 0.267 -1.722 -1.171", "H -1.086 -1.813 -0.129", "H -1.572 -1.536 2.075", "H -2.587 -2.389 1.238", "H 1.529 0.404 -3.475", "H 2.575 -0.337 -4.352", "H -1.096 -0.841 -1.509", "H -1.718 0.319 -3.126", "H 2.022 -0.843 -0.910", "H 1.806 -1.338 -2.368", "H 1.101 2.600 -2.362", "H -0.598 0.985 -2.266", "H 1.451 1.392 -1.420", "H 3.037 0.975 0.191"], "intermediate 1": ["Si 2.024 -3.302 -1.467", "Ge -0.292 -2.952 -0.997", "Si -3.121 0.194 0.521", "O -0.318 -1.219 -0.382", "O 0.448 3.014 0.999", "O -0.997 2.728 -1.104", "O 1.223 -0.516 1.705", "O 2.356 1.511 0.198", "O 0.716 0.745 -1.895", "O -0.450 1.379 2.764", "H 2.242 -4.677 -1.982", "H 2.812 -3.111 -0.223", "H 2.471 -2.318 -2.486", "H -0.864 -3.840 0.126", "H -1.215 -3.008 -2.231", "H -3.050 0.801 1.928", "H -3.350 1.528 -0.201", "H -4.586 -0.217 0.590", "H 0.332 -0.041 -1.417", "H -1.247 -0.890 -0.129", "H -0.189 2.961 0.190", "H 0.032 2.424 1.733", "H -0.447 2.018 -1.522", "H -1.837 2.291 -0.864", "H 0.667 -0.872 0.959", "H 1.597 -1.287 2.157", "H 1.283 2.484 0.694", "H 2.158 0.741 0.782", "H 0.888 0.455 -2.803", "H 1.953 1.250 -0.664", "H 0.119 0.611 2.504", "H -1.358 1.115 2.520"], "saddle 1": ["Si -1.670 -3.835 -1.186", "Ge 0.299 -2.477 -1.263", "Si -3.179 -0.498 0.155", "O -0.117 -0.834 -0.491", "O 0.344 3.019 0.352", "O 2.729 1.903 1.182", "O 0.965 -0.154 2.016", "O 3.314 0.977 -1.327", "O 0.675 1.184 -1.563", "O -1.067 1.712 2.246", "H -2.104 -4.039 0.217", "H -1.314 -5.153 -1.778", "H -2.763 -3.228 -1.982", "H 1.466 -2.994 -0.406", "H 0.784 -2.120 -2.679", "H -3.480 0.590 1.184", "H -4.118 -0.017 -0.939", "H -4.042 -1.597 0.747", "H 0.269 0.180 -1.054", "H -1.165 -0.733 -0.279", "H 0.057 3.929 0.184", "H -0.273 2.643 1.038", "H 1.974 2.493 0.947", "H 3.296 2.414 1.779", "H 1.670 0.493 1.796", "H 0.655 -0.484 1.145", "H 3.591 0.048 -1.290", "H 3.285 1.278 -0.386", "H 1.675 1.090 -1.575", "H 0.494 1.922 -0.912", "H -0.390 0.990 2.262", "H -1.861 1.298 1.861"], "the products' complex": ["Si 1.192 2.873 -1.562", "Ge 0.239 2.505 0.605", "Si -3.378 0.800 -1.068", "O 0.128 0.689 0.862", "O -0.304 -0.852 -1.429", "O 2.394 -1.050 -1.752", "O 2.453 -0.759 0.948", "O -1.245 -0.728 2.711", "O 0.661 -2.647 2.018", "O -0.617 -3.361 -0.301", "H 0.345 2.235 -2.599", "H 1.286 4.331 -1.831", "H 2.551 2.277 -1.608", "H -1.223 2.960 0.745", "H 1.093 3.066 1.761", "H -4.628 1.586 -0.900", "H -2.339 1.665 -1.673", "H -3.652 -0.355 -1.957", "H 1.018 0.269 0.961", "H -1.136 -0.315 3.581", "H -0.498 -1.748 -1.066", "H -0.266 -0.273 -0.634", "H 1.405 -0.957 -1.744", "H 2.718 -0.279 -2.243", "H 3.296 -0.445 1.309", "H 2.584 -0.858 -0.031", "H -0.809 -0.106 2.073", "H -2.928 0.317 0.258", "H -0.015 -2.028 2.379", "H 1.369 -2.051 1.687", "H -1.526 -3.598 -0.062", "H -0.168 -3.163 0.562"], "held point 2": ["Si -1.334 -2.432 0.704", "Ge 0.809 -1.419 1.047", "Si -0.092 -2.800 -2.933", "O 1.923 1.652 -1.938", "O 2.085 1.770 2.414", "O -1.512 1.789 -0.054", "O -0.535 0.411 -2.201", "O -1.849 0.662 2.369", "O 0.537 -0.230 2.524", "O 1.004 2.990 0.308", "H -1.897 -2.710 2.051", "H -1.141 -3.710 -0.017", "H -2.231 -1.523 -0.040", "H 1.366 -0.488 -0.033", "H 1.896 -2.343 1.615", "H -1.245 -3.797 -3.012", "H 0.916 -3.734 -2.267", "H 0.413 -2.978 -4.365", "H 1.078 1.158 -2.079", "H 2.569 0.971 -1.696", "H 2.010 2.350 3.188", "H 1.700 2.286 1.645", "H -1.227 1.214 -0.810", "H -2.234 2.335 -0.402", "H -0.977 0.719 -3.008", "H -0.425 -0.590 -2.341", "H -2.059 1.361 3.008", "H -1.816 1.107 1.481", "H -0.417 0.157 2.538", "H 1.186 0.583 2.525", "H 1.425 2.570 -0.480", "H 0.075 2.669 0.259"], "intermediate 2": ["Si 1.657 2.207 2.251", "Ge 0.851 2.781 0.070", "Si -1.143 -0.494 3.464", "O 0.209 1.186 -0.730", "O -0.423 1.002 -3.504", "O 0.272 -1.606 -3.085", "O -1.508 -2.297 -1.122", "O -1.837 0.103 0.207", "O 0.375 -2.344 0.957", "O 1.727 -0.816 -0.861", "H 2.281 0.865 2.185", "H 2.674 3.219 2.634", "H 0.541 2.222 3.223", "H 1.919 3.205 -0.948", "H -0.398 3.668 -0.002", "H -1.762 0.772 4.041", "H -1.989 -1.500 4.241", "H 0.090 -0.537 4.358", "H 0.894 0.390 -0.774", "H -0.676 0.771 -0.316", "H 0.188 1.525 -4.047", "H -0.209 1.245 -2.579", "H 0.029 -0.697 -3.394", "H 0.484 -2.120 -3.879", "H -0.941 -2.135 -1.915", "H -2.213 -2.898 -1.407", "H -1.843 -0.762 -0.271", "H -1.593 -0.131 1.152", "H -0.332 -2.504 0.294", "H -0.051 -1.723 1.599", "H 1.385 -1.212 -1.696", "H 1.342 -1.386 -0.145"], "saddle 2": ["Si 2.417 2.011 1.493", "Ge 0.605 2.679 0.072", "Si -0.732 0.269 3.389", "O -0.026 1.124 -0.787", "O -0.793 0.715 -3.470", "O -0.042 -1.851 -2.907", "O -1.529 -2.481 -0.708", "O -1.885 0.011 0.300", "O 0.507 -2.193 1.204", "O 1.630 -0.837 -0.925", "H 2.154 0.658 2.033", "H 3.668 1.997 0.693", "H 2.546 2.996 2.593", "H 0.988 3.587 -1.108", "H -0.666 3.176 0.773", "H -0.208 1.698 3.461", "H -1.821 0.387 4.449", "H 0.335 -0.377 4.265", "H 0.679 0.381 -0.859", "H -0.934 0.613 -0.274", "H -1.748 0.847 -3.573", "H -0.591 1.027 -2.561", "H -0.356 -0.973 -3.241", "H 0.110 -2.405 -3.687", "H -1.064 -2.358 -1.573", "H -2.240 -3.121 -0.864", "H -1.860 -0.920 -0.050", "H -1.567 -0.046 1.264", "H -0.238 -2.465 0.625", "H 0.110 -1.492 1.771", "H 1.212 -1.316 -1.676", "H 1.342 -1.340 -0.123"]}, "notes_on_the_results": {"doubts": ["The highest point of the climb is held point 1, and no saddle, so the barrier is only a rough one."]}, "run_times": ["search by a learned potential (OrbMol-v2) plus a model of solvation (32 atoms): 682 s on 32 vCPUs (AMD EPYC).", "convergence of saddles, with the descents to their ends, by B3LYP-D4 in C-PCM water, in PySCF, 6 runs (32 atoms): 498 to 1,362 s each on 8 vCPUs (AMD EPYC, Intel Xeon).", "relaxation of the lowest candidates by B3LYP-D4 in C-PCM water, in PySCF, 5 runs (32 atoms): 50 to 1,048 s each on 8 vCPUs (AMD EPYC, Intel Xeon).", "vibrations by B3LYP-D4 in C-PCM water, in PySCF, 8 runs (32 atoms): 652 to 1,014 s each on 32 vCPUs (AMD EPYC, Intel Xeon).", "def2-TZVPD single points in PySCF, in four functionals in SMD water, and in ωB97M-V also in C-PCM and a vacuum, 10 runs (32 atoms): 593 to 1,213 s each on 8 vCPUs (AMD EPYC, Intel Xeon).", "search by a learned potential (OrbMol-v2) plus a model of solvation, 2 runs (11 to 21 atoms): 19 to 900 s each on 16 vCPUs (AMD EPYC).", "relaxation of the lowest candidates by B3LYP-D4 in C-PCM water, in PySCF, 5 runs (3 to 21 atoms): 15 to 242 s each on 4 vCPUs (AMD EPYC).", "vibrations by B3LYP-D4 in C-PCM water, in PySCF, 4 runs (3 to 11 atoms): 7 to 152 s each on 4 vCPUs (AMD EPYC).", "vibrations by B3LYP-D4 in C-PCM water, in PySCF (21 atoms): 243 s on 16 vCPUs (AMD EPYC).", "search by a learned potential (OrbMol-v2) plus a model of solvation, 3 runs (3 to 9 atoms): 10 to 30 s each on 4 vCPUs (AMD EPYC).", "def2-TZVPD single points in PySCF, in four functionals in SMD water, and in ωB97M-V also in C-PCM and a vacuum, 5 runs (3 to 21 atoms): 18 to 243 s each on 4 vCPUs (AMD EPYC)."]}